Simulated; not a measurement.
{"formula": "AgGaGeS4", "space_group": "I-4", "property": "point defect", "of": {"defect": "F on S's site"}, "method": {"name": "HSE06 supercell at one k-point, with the atoms held where r²SCAN left them after a search in PBEsol, and corrected for its size", "program": "VASP 6.6.1, with our DFT code for the band gap and the permittivities, and pydefect 0.10.1 for the correction"}, "notes": ["Charges from +1 to −1 were calculated, in a supercell of 56 atoms whose images lie 11.5 Å apart. There, at one mean-value k-point, away from Γ, VASP relaxed eleven defect structures with PBEsol, and then, with r²SCAN, the best at each charge that the defect held. A relaxation stops, often at its first step in the second functional, once it is predicted to gain under 4 meV more in the first or 8 meV in the second, and that gain is counted. One that runs out of steps may have up to 50 meV left. The size correction (after Kumagai and Oba) uses a static permittivity of 8.4 to 8.8 by axis.", "Only the nearest neighbours are listed, so longer bonds may be left out.", "The remaining notes are on the crystal's structure and ground state.", "r²SCAN puts Cu's and Ag's filled d levels too high, so such a compound's gap is typically 0.6 to 1.1 eV too narrow, and can close."], "caution": "Some of these results are doubtful; see the notes after them.", "values": {"host_band_gap_eV": 3.07, "stable_charges": [1, -1], "transition_levels": [{"charges": "+1/-1", "above_valence_band_eV": 1.64, "below_conduction_band_eV": 1.43}]}, "structure": {"cell": {"a": 5.737, "c": 9.675}, "sites": [["Ag", "2a", 0, 0, 0], ["Ga", "2b", 0, 0, 0.5], ["Ge", "2c", 0, 0.5, 0.25], ["S", "8g", 0.2187, 0.2435, 0.3646]], "relaxed_in": "r²SCAN", "starting_structure": "a calculated one from the Alexandria database"}, "ground_state": {"method": "r²SCAN", "program": "our DFT code", "energy_above_hull_meV_per_atom": 0, "magnetic_order": "none"}, "notes_on_the_results": {"notes": ["VASP then ran HSE06 on four of the defect's structures and on the perfect cell, with the atoms held. Those are the states that were stable in r²SCAN or might become so, and the hybrid hasn't tested any other charge. The valence-band top is the perfect cell's highest level, moved by r²SCAN's step from its k-point to the true top, and the gap of 3.1 eV is HSE06's by our DFT code.", "As the Fermi level rises through the gap, the defect's charge goes from +1 to −1. (+1/−1) lies 1.64 eV above the valence-band top and 1.43 eV below the conduction-band bottom. It takes more than one electron at once (negative U), and there the charge 0 lies 0.15 eV higher.", "Counting from the valence-band top, the study from r²SCAN's energies, in the same gap, has (+1/−1) at 1.56 eV.", "At a charge of +1, it has 1 Ge at 1.95 Å and 1 Ga at 2.04 Å, where S had 1 Ge at 2.23 Å, 1 Ga at 2.29 Å and 1 Ag at 2.55 Å (of which 1 Ag is now 3.55 Å away), and lies 0.8 Å off the site. At a charge of −1, it has 1 Ga at 1.81 Å and 1 Ag at 2.62 Å, where S had 1 Ge at 2.23 Å, 1 Ga at 2.29 Å and 1 Ag at 2.55 Å (of which 1 Ge is now 2.87 Å away), and lies 1.0 Å off the site.", "HSE06 often makes so wide a gap too narrow, by a few tenths of an eV or, in the widest, by over 2 eV, so levels may lie further from one edge or both than is given, and one just inside the true gap may be missed.", "The remaining notes are on the crystal's structure and ground state.", "Learned potentials relaxed some other structures of this formula and put them higher, and DFT didn't calculate them, so one may still be lower."], "on_the_method": {"known_error": "Twenty donors' levels were 0.13 eV from measured ones on average, but the eight deeper than 0.1 eV were 0.3 off and the worst 1.2."}}, "run_times": {"this_property": ["Our DFT code, r²SCAN single point (7 atoms, 4×4×4 k-mesh): 5 s on 4 vCPUs (AMD EPYC).", "Our DFT code, HSE06 single point with band energies (7 atoms, 4×4×4 k-mesh, bands at 3 k-points): 47 s on 16 vCPUs (AMD EPYC).", "Our DFT code, r²SCAN single point with band energies (7 atoms, 5×5×5 k-mesh, bands at 4 k-points): 8 s on 4 vCPUs (AMD EPYC).", "Our DFT code, r²SCAN DFPT Γ-point phonons, permittivity and Born charges with their ground state (7 atoms, 5×5×5 k-mesh, further k-points of its own for the field's response): 24 s on 16 vCPUs (AMD EPYC).", "pydefect, finite-size charge corrections, 15 runs: 2 to 4 s each on 4 vCPUs, summing to 41 s.", "Its runs, timed or not, include those on the perfect crystal, and the semilocal search for the defect's structures."]}}